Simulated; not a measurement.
{"formula": "Rb2NpPu2S6", "space_group": "C2/m", "property": "band gap", "method": {"name": "HSE06, without phonons or spin–orbit coupling", "program": "dft", "known_error": "We have no test on such magnets, and in our tests on four magnetic dioxides of actinides HSE06 missed the measured gap by 0.3 eV on average."}, "notes": ["Whether the gap is direct is judged in the zone of the magnetic cell, which is twice as large as the crystal's primitive cell and folds its bands.", "HSE06 with spin–orbit coupling isn't set up here for magnets.", "Spin–orbit coupling, which is left out, splits a partly filled f shell, and may change this gap markedly.", "The remaining notes are on the crystal's structure and ground state.", "A partly filled 5f shell has several states in r²SCAN, and a calculation can end in one that is up to 0.1 eV per atom above the lowest, with another gap and another ranking of the magnetic orders.", "The ground state's moments on neptunium and plutonium are the spins alone, without the orbital moments that spin–orbit coupling brings. The real moments on neptunium and plutonium, and their order, may be quite different, or they may vanish.", "r²SCAN puts the filled 5f levels of neptunium and plutonium too high and the empty ones too low, so the real gap may be much wider than r²SCAN's.", "r²SCAN+rVV10 can choose the wrong magnetic order, or give one to a crystal that really has none."], "structure": {"cell": {"a": 7.067, "b": 12.298, "c": 8.045, "beta": 107.27}, "sites": [["Rb", "4g", 0, 0.1691, 0], ["Np", "2c", 0, 0, 0.5], ["Pu", "4h", 0, 0.3344, 0.5], ["S", "4i", 0.2601, 0, 0.3105], ["S", "8j", 0.2248, 0.1634, 0.6878]], "relaxed_in": "r²SCAN+rVV10", "starting_structure": "a calculated one from the Alexandria database"}, "values": {"band_gap_eV": 1.91, "gap_type": "indirect", "least_direct_gap_eV": 1.96, "band_gap_with_spin_orbit_eV": null}, "ground_state": {"method": "r²SCAN+rVV10", "program": "dft", "energy_above_hull_meV_per_atom": 6, "band_gap_eV": 0.59, "magnetic_order": "antiferromagnetic"}, "run_times": {"this_property": ["HSE06 single point with band energies, 2 runs (22 atoms, 12 k-points, bands at 4 k-points, spin-polarised): 21 to 28 min each on 32 vCPUs.", "PBEsol+U single point, 2 runs (22 atoms, 4 k-points, spin-polarised): 42 s to 3.3 min each on 4 vCPUs (Intel Xeon).", "PBEsol+U search for the lowest filling of the orbitals (22 atoms, 4 k-points, spin-polarised, light settings): 7.1 min on 4 vCPUs (Intel Xeon).", "Together these used 27 vCPU-hours."]}}